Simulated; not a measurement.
{"material": "amorphous Si₂N₂O", "defect": "electrons trapped by the film itself, singly and as a closed-shell pair", "method": "These results are calculated by density functional theory, in the hybrid HSE06 unless a key names another functional. The film is modelled by 6 periodic cells, with no surface, which were chosen from 32 for a low energy, a wide gap and few dangling bonds. First the learned potential PET-MAD-S 1.6 quenched 1 from the melt at about 60 K/ps, with springs to keep hot anions from pairing; learned NEP potentials quenched 5 from the melt at about 4 K/ps and a chosen density, with springs against gas molecules, and the learned PET-MAD-S 1.6 annealed those. r²SCAN then aged each by keeping whichever of over 100 local disturbances lowered it, and r²SCAN+rVV10 relaxed it to zero stress. Plain r²SCAN then relaxed its atoms once more. Each site is one cell, with the deepest trap that was found in it at each charge. A pair can lie elsewhere than a single carrier, or switch several bonds, so U needn't be one trap's. Our plane-wave PAW DFT code relaxed each charge at fixed volume and spin, first in r²SCAN (500 eV) from distorted starts and from the neighbouring charges' structures, and then in HSE06 (450 eV) from the best of those, at the k-point (¼, ¼, ¼), with Γ too for the band edges. Spin–orbit coupling and zero-point motion are left out. Charged cells have Kumagai and Oba's correction, and vertical levels that of Gake et al., both in our own code, with the film's dielectric constants from perturbation theory in r²SCAN, at Γ in one to three of its cells.", "known_error": "In our tests, mostly on vacancies, H and main-group guests in oxides and nitrides, a site's thermodynamic level in HSE06 moved by 0.05 eV in VASP at the same structures (root mean square), by 0.2 in a cell four times as large, and by 0.2 with 60% more starts, which moved a mean of six sites by 0.1. Most hardly moved, and a few by 1 eV or more. Those starts moved HSE06's vertical levels by 0.4 eV, and formation energies in both HSE06 and r²SCAN by 0.2, apart from two sites in Si₃N₄. Where we compared them, HSE06's gaps of such cells lay from about 1.5 eV under measured ones (SiO₂ and AlN) to about 1 over (Nb₂O₅), so whether a level near an edge is in a real film's gap isn't settled.", "check_against_measurements": "We found no measured level of an identified defect in an amorphous nitride. In HSE06, eleven vertical levels in amorphous oxides were 0.9 eV from measured absorption, photoemission and detrapping energies (root mean square), which misses our bar of 0.6, though an absorption also has the attraction that these leave out. The error in a change was 1.2 eV, against 2.1 for predicting none. HSE06's thermodynamic levels in two silicate glasses failed against redox potentials in melts: under 80% of pairs were in order, and changes were worse than predicting none. A melt compensates each charge and these cells don't, and the errors follow the defect's charge, by about 1 eV for each unit.", "definitions": "A level is the Fermi level at which two relaxed charges are equal in energy, whatever barrier lies between them. A vertical level keeps the atoms of its first charge, and has no attraction between electron and hole. Each method's edges are its own highest filled and lowest empty levels of the same cell with nothing added. They can be tail states, and they and the film's own traps can lie on the miscoordinated atoms that a fast quench leaves. U is the level at which a charge gains an electron less that at which it loses one. A carrier counts as spread if under about half of it lies in a sphere of 15 atoms' volume. So small a cell can't hold a shallow, hydrogen-like state. A state with no unpaired electron is spin-restricted. Each method has its own state of each charge, which is the lowest that it found, except that one with a spread carrier has to be 0.7 eV lower to count. Charges that weren't tried can be lower, as the film itself can trap further carriers. A bond is any contact within 0.45 Å of the covalent radii's sum that no third atom bridges at over 80°. An atom's spin or share is that in its Voronoi cell.", "charges_tried": ["0", "−1", "−2"], "site": "2 of 6", "the_host_cells_atoms_by_number_of_bonds_in_r2scan": {"N": {"3": 44}, "O": {"2": 21, "3": 1}, "Si": {"4": 43, "5": 1}}, "structure_before_relaxing_made_from_the_r2scan_host": {"lattice_angstrom": [[11.263, -0.016, 0.034], [-0.017, 10.903, 0.056], [0.034, 0.056, 10.665]], "positions_angstrom": {"N1": [6.02, 0.72, 3.54], "N2": [8.65, 7.94, 7.77], "N3": [4.71, 7.51, 4.01], "N4": [7.74, 3.04, 8.18], "N5": [6.32, 3.41, 5.76], "N6": [2.37, 7.29, 5.45], "N7": [6.5, 10.7, 0.97], "N8": [9.62, 5.68, 1.91], "N9": [10.69, 3.6, 8.2], "N10": [6.73, 6.62, 5.93], "N11": [1.25, 10.53, 1.09], "N12": [2.36, 8.03, 0.31], "N13": [1.79, 3.39, 8.07], "N14": [4.74, 6.95, 9.86], "N15": [2.64, 7.97, 8.29], "N16": [6.69, 5.69, 8.48], "N17": [4.61, 8.49, 6.54], "N18": [7.08, 6.24, 0.83], "N19": [3.99, 10.61, 2.2], "N20": [11.16, 1.14, 9.6], "N21": [6.16, 3.87, 10.51], "N22": [10.05, 3.63, 3.53], "N23": [0.13, 8.1, 6.72], "N24": [7.45, 0.67, 6.04], "N25": [9.88, 1.01, 4.5], "N26": [3.45, 3.3, 0.99], "N27": [0.91, 2.76, 0.24], "N28": [10.05, 10.53, 7.37], "N29": [9.3, 9.41, 5.38], "N30": [0.41, 9.38, 9.29], "N31": [7.08, 8.58, 10.02], "N32": [9.05, 10.04, 9.87], "N33": [0.37, 3.45, 5.36], "N34": [3.88, 5.75, 7.33], "N35": [4.93, 4.99, 4.56], "N36": [2.87, 6.47, 2.73], "N37": [0.07, 6.18, 4.13], "N38": [4.34, 9.75, 10.13], "N39": [4.14, 2.52, 3.79], "N40": [4.3, 4.11, 8.98], "N41": [4.5, 10.82, 5.25], "N42": [9.05, 2.83, 6.14], "N43": [6.81, 9.15, 4.66], "N44": [0.33, 7.7, 1.61], "O45": [0.87, 5.58, 6.73], "O46": [2.13, 9.99, 6.81], "O47": [8.67, 4.71, 10.08], "O48": [5.34, 8.25, 1.4], "O49": [2.15, 9.01, 3.32], "O50": [10.62, 1.09, 1.84], "O51": [9.45, 7.24, 10.31], "O52": [1.65, 5.37, 0.57], "O53": [4.24, 11.06, 7.78], "O54": [6.55, 0.19, 8.98], "O55": [9.15, 7.69, 3.39], "O56": [7.66, 3.94, 2.01], "O57": [3.64, 3.22, 6.32], "O58": [5.13, 4.85, 2.14], "O59": [8.9, 5.35, 7.1], "O60": [8.79, 10.11, 2.89], "O61": [8.21, 1.54, 2.19], "O62": [2.38, 0.68, 3.57], "O63": [4.5, 1.57, 9.88], "O64": [5.68, 2.27, 1.63], "O65": [7.86, 5.13, 4.17], "O66": [1.39, 3.97, 2.74], "Si67": [9.17, 3.78, 7.54], "Si68": [4.98, 9.83, 1.1], "Si69": [5.76, 7.96, 5.31], "Si70": [3.78, 10.08, 6.59], "Si71": [7.27, 4.25, 9.29], "Si72": [7.35, 10.28, 10.2], "Si73": [10.47, 6.95, 2.75], "Si74": [2.31, 10.43, 2.49], "Si75": [4.16, 0.69, 3.67], "Si76": [7.44, 2.35, 6.53], "Si77": [3.55, 8.22, 9.74], "Si78": [7.74, 6.49, 7.34], "Si79": [1.84, 6.79, 1.35], "Si80": [8.65, 8.37, 9.45], "Si81": [8.77, 5.95, 0.44], "Si82": [2.97, 7.76, 3.92], "Si83": [6.52, 4.7, 1.21], "Si84": [4.6, 3.12, 10.29], "Si85": [6.26, 10.78, 5.0], "Si86": [4.7, 3.4, 5.12], "Si87": [1.82, 3.86, 1.15], "Si88": [3.39, 7.29, 6.86], "Si89": [8.44, 8.99, 4.02], "Si90": [8.8, 4.58, 2.96], "Si91": [10.44, 10.63, 9.03], "Si92": [3.3, 4.08, 7.65], "Si93": [0.54, 2.77, 9.19], "Si94": [6.69, 1.04, 2.08], "Si95": [9.17, 0.13, 5.87], "Si96": [4.92, 0.19, 9.16], "Si97": [4.42, 5.98, 3.3], "Si98": [4.96, 5.7, 8.7], "Si99": [6.57, 5.06, 5.15], "Si100": [0.39, 1.11, 0.57], "Si101": [9.43, 0.71, 2.86], "Si102": [6.05, 7.44, 0.16], "Si103": [0.29, 4.42, 3.88], "Si104": [0.62, 4.0, 6.96], "Si105": [0.92, 8.96, 0.34], "Si106": [0.73, 6.83, 5.68], "Si107": [1.29, 8.92, 7.8], "Si108": [9.85, 8.82, 6.84], "Si109": [4.48, 3.11, 2.29], "Si110": [10.15, 2.64, 4.91]}}, "gap_in_hse06_ev": 4.63, "gap_in_r2scan_ev": 3.67, "levels": [{"charges": "0/−1", "above_valence_edge_in_hse06_ev": 3.55, "below_conduction_edge_in_hse06_ev": 1.08, "above_valence_edge_in_r2scan_ev": 2.84}, {"charges": "−1/−2", "above_valence_edge_in_hse06_ev": 3.49, "below_conduction_edge_in_hse06_ev": 1.13, "above_valence_edge_in_r2scan_ev": 2.91}, {"charges": "0/−2", "above_valence_edge_in_hse06_ev": 3.52, "below_conduction_edge_in_hse06_ev": 1.11, "above_valence_edge_in_r2scan_ev": 2.88}], "vertical_levels": [{"from_charge": "−1", "to_charge": "0", "above_valence_edge_in_hse06_ev": 0.69, "below_conduction_edge_in_hse06_ev": 3.94}, {"from_charge": "−1", "to_charge": "−2", "above_valence_edge_in_hse06_ev": 4.68, "below_conduction_edge_in_hse06_ev": -0.05, "notes_on_hse06": ["Here it lies within the conduction band."]}, {"from_charge": "−2", "to_charge": "−1", "above_valence_edge_in_hse06_ev": 2.36, "below_conduction_edge_in_hse06_ev": 2.27}], "u_by_charge_in_hse06_ev": {"−1": -0.05}, "states_in_hse06": [{"charge": "0", "unpaired_electrons": 0, "lowest_of_the_charges_tried_at_fermi_levels": "below 3.52 eV", "unpaired_electrons_tried_in_either_method": [0], "starts": {"HSE06": 1, "r²SCAN": 3}, "largest_force_ev_per_angstrom": 0.013}, {"charge": "−1", "unpaired_electrons": 1, "carriers": "bound", "correction_included_in_hse06_ev": 0.23, "atoms_with_most_spin": [{"atom": "Si105", "spin": 0.65, "bonds": "N at 1.75, N at 1.76, N at 1.77 Å"}], "other_minima": [{"uncorrected_energy_over_this_in_hse06_ev": 0.32, "unpaired_electrons": 1}, {"uncorrected_energy_over_this_in_hse06_ev": 0.56, "unpaired_electrons": 1}, {"uncorrected_energy_over_this_in_hse06_ev": 1.13, "unpaired_electrons": 1}, {"uncorrected_energy_over_this_in_hse06_ev": 1.22, "unpaired_electrons": 1}], "unpaired_electrons_tried_in_either_method": [1], "starts": {"HSE06": 6, "r²SCAN": 12}, "largest_force_ev_per_angstrom": 0.008, "relaxed_positions_of_atoms_that_moved_over_0.15_angstrom": {"N6": [2.47, 7.16, 5.39], "N7": [6.43, 10.73, 0.82], "N8": [9.52, 5.8, 2.0], "N11": [1.3, 10.51, 1.26], "N12": [2.2, 7.97, 0.31], "N13": [1.81, 3.23, 8.08], "N15": [2.53, 8.12, 8.19], "N20": [11.28, 0.99, 9.62], "N23": [0.16, 7.81, 6.39], "N25": [9.71, 1.06, 4.48], "N28": [9.81, 11.8, 7.39], "N29": [9.4, 9.57, 5.72], "N30": [-0.23, 9.48, 8.1], "N32": [8.92, 10.15, 9.63], "N33": [0.31, 3.28, 5.33], "N37": [0.17, 5.93, 4.11], "N38": [4.18, 9.78, 10.13], "N42": [8.88, 3.11, 6.0], "N43": [6.94, 9.16, 4.81], "N44": [0.41, 7.61, 1.93], "O45": [1.09, 5.33, 6.64], "O46": [2.13, 9.88, 6.37], "O49": [2.3, 9.01, 3.36], "O51": [9.42, 7.39, 10.43], "O53": [3.92, 10.99, 7.78], "O54": [6.34, 0.13, 8.82], "O55": [9.39, 7.67, 3.84], "O59": [8.93, 5.37, 7.26], "O60": [8.9, 10.01, 3.03], "O61": [8.23, 1.41, 2.04], "O62": [2.49, 0.68, 3.68], "O66": [1.45, 3.77, 2.76], "Si72": [7.24, 10.31, 10.02], "Si73": [10.5, 6.86, 2.96], "Si77": [3.37, 8.25, 9.72], "Si89": [8.63, 9.03, 4.32], "Si91": [10.24, 10.92, 8.69], "Si95": [9.12, 0.32, 5.99], "Si96": [4.73, 0.17, 9.1], "Si103": [0.32, 4.21, 3.85], "Si104": [0.65, 3.8, 6.93], "Si105": [0.79, 8.9, 0.77], "Si106": [0.88, 6.55, 5.56], "Si107": [1.2, 8.9, 7.34], "Si108": [10.03, 8.6, 6.97]}}, {"charge": "−2", "unpaired_electrons": 0, "carriers": "bound", "lowest_of_the_charges_tried_at_fermi_levels": "above 3.52 eV", "correction_included_in_hse06_ev": 1.01, "trapped_pairs": [{"what": "a pair of electrons", "mainly_on": [{"atom": "Si105", "share": 0.54, "bonds": "N at 1.86, N at 1.90, N at 1.91 Å"}]}], "unpaired_electrons_tried_in_either_method": [0], "starts": {"HSE06": 1, "r²SCAN": 41}, "largest_force_ev_per_angstrom": 0.038, "relaxed_positions_of_atoms_that_moved_over_0.15_angstrom": {"N6": [2.48, 7.16, 5.39], "N7": [6.44, 10.73, 0.81], "N8": [9.51, 5.8, 1.99], "N11": [1.36, 10.56, 1.25], "N12": [2.2, 8.0, 0.33], "N13": [1.81, 3.24, 8.07], "N15": [2.52, 8.12, 8.18], "N20": [11.29, 1.0, 9.61], "N23": [0.16, 7.81, 6.39], "N25": [9.7, 1.06, 4.46], "N28": [9.81, 11.81, 7.38], "N29": [9.4, 9.57, 5.7], "N30": [-0.23, 9.5, 8.04], "N32": [8.91, 10.16, 9.59], "N33": [0.31, 3.27, 5.32], "N37": [0.16, 5.92, 4.11], "N42": [8.88, 3.12, 6.0], "N43": [6.95, 9.15, 4.81], "N44": [0.42, 7.62, 1.95], "O45": [1.1, 5.33, 6.63], "O46": [2.13, 9.88, 6.36], "O49": [2.32, 9.03, 3.38], "O53": [3.92, 10.99, 7.78], "O54": [6.33, 0.14, 8.81], "O55": [9.38, 7.66, 3.83], "O59": [8.93, 5.37, 7.27], "O60": [8.89, 10.01, 3.02], "O61": [8.22, 1.42, 2.04], "O62": [2.53, 0.67, 3.69], "O66": [1.44, 3.77, 2.76], "Si72": [7.23, 10.31, 10.0], "Si73": [10.52, 6.87, 2.94], "Si77": [3.35, 8.25, 9.75], "Si89": [8.63, 9.03, 4.3], "Si91": [10.25, 10.92, 8.69], "Si95": [9.13, 0.33, 5.98], "Si96": [4.72, 0.17, 9.1], "Si103": [0.31, 4.22, 3.84], "Si104": [0.65, 3.8, 6.92], "Si105": [0.63, 8.94, 0.59], "Si106": [0.88, 6.55, 5.56], "Si107": [1.2, 8.9, 7.33], "Si108": [10.03, 8.6, 6.95]}}]}